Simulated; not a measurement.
{"formula": "KH3Se2O8", "space_group": "P2_1/c", "property": "point defect", "of": {"defect": "Pr on K's site"}, "method": {"name": "r²SCAN supercell at one k-point, searched from several starting structures in PBEsol, corrected for its size, and set against HSE06's band edges, with the 4f electrons of Pr held in the core, as many as Pr³⁺ has", "program": "VASP 6.6.1, with our DFT code for the band edges and the permittivity, and pydefect 0.10.1 for the correction", "known_error": "This sort of defect wasn't checked systematically, but donors' levels deeper than 0.1 eV were 0.4 eV from measured ones on average, and anion vacancies' 0.6 eV; any level at which the 4f shell of Pr gains or loses an electron is missing, and so is any charge that needs one; formation energies were 0.5 eV off for Schottky and Frenkel pairs, nearly all in halides, and a like calculation of neutral oxygen vacancies was 0.8 eV off."}, "notes": ["Charges from +2 to 0 were calculated, in a supercell of 112 atoms whose images lie 9.4 Å apart. There, at one mean-value k-point, away from Γ, VASP relaxed twelve defect structures with PBEsol, and then, with r²SCAN, the best at each charge that the defect held. A relaxation stops, often at its first step in the second functional, once it is predicted to gain under 4 meV more in the first or 8 meV in the second, and that gain is counted. One that runs out of steps may have up to 50 meV left. The size correction (after Kumagai and Oba) uses a static permittivity of 4.6 to 5.8 by axis.", "The remaining notes are on the crystal's structure and ground state.", "The gap in r²SCAN is typically 20 to 30% too narrow, by our tests."], "caution": "Some of these results are doubtful; see the notes after them.", "structure": {"cell": {"a": 7.87, "b": 11.998, "c": 8.688, "beta": 111.07}, "sites": [["K", "4e", 0.1343, 0.2473, 0.0471], ["H", "4e", 0.2288, 0.5744, 0.4996], ["H", "4e", 0.2602, 0.6254, 0.8465], ["H", "4e", 0.3504, 0.571, 0.2029], ["Se", "4e", 0.0564, 0.4996, 0.2549], ["Se", "4e", 0.4315, 0.7163, 0.0763], ["O", "4e", 0.0485, 0.62, 0.7645], ["O", "4e", 0.0697, 0.1095, 0.278], ["O", "4e", 0.192, 0.0041, 0.649], ["O", "4e", 0.1933, 0.4964, 0.4625], ["O", "4e", 0.2497, 0.7098, 0.5442], ["O", "4e", 0.3782, 0.2206, 0.8802], ["O", "4e", 0.3975, 0.6345, 0.9066], ["O", "4e", 0.46, 0.626, 0.2347]], "relaxed_in": "r²SCAN", "starting_structure": "a measured one from the Crystallography Open Database"}, "values": {"host_band_gap_eV": 5.83, "stable_charges": [2, 0], "further_charges_may_be_stable": true, "transition_levels": [{"charges": "+2/0", "above_valence_band_eV": 2.72, "below_conduction_band_eV": 3.11}], "formation_energy_with_fermi_level_at_valence_band_top_eV": {"+2": -3.16, "+1": 0.08, "0": 2.27}, "formation_energy_with_fermi_level_in_mid_gap_eV": 2.27, "growth_for_these_energies": {"chemical_potentials_from_elements_at_0_K_eV": {"Pr": -11.55, "K": -4.63}, "in_equilibrium_with": ["solid SeO₂ from the Materials Project", "solid (H₃O)HSeO₄ from the Materials Project", "solid KHSeO₄ from the Materials Project", "solid KPr(SeO₄)₂ from the Materials Project"]}}, "ground_state": {"method": "r²SCAN", "program": "our DFT code", "energy_above_hull_meV_per_atom": 2, "magnetic_order": "none"}, "notes_on_the_results": {"notes": ["Aligned by the mean electrostatic potential, HSE06's valence-band top lies 0.84 eV below r²SCAN's, and its conduction-band bottom 0.51 eV above r²SCAN's, whose gap is 4.48 eV with the supercell's settings. Unless it is said below, a deep level stays put while those edges move, so its depth changes by that edge's shift.", "The level (+2/0) takes more than one electron at once (negative U), and there the charge +1 lies 0.53 eV higher.", "At a charge of +2, it has 9 O at 2.42 to 3.20 Å, where K had 9 O at 2.78 to 3.10 Å. At a charge of 0, it has 9 O at 2.22 to 3.26 Å, where K had 9 O at 2.78 to 3.10 Å, and lies 0.3 Å off the site, and one O atom has moved 1.2 Å off its site.", "By these energies the crystal can't form from H₂ and O₂ at 1000 K and 1 bar (−0.71 eV for H and −1.10 eV for O), so the growth that needs the least of those gases is taken, whether or not it is the best. The competing phases have Pr only as trivalent, so a real phase with another valence could raise the defect's least cost.", "The 4f electrons of Pr are held in the core, so any band edge, level or trapping that they would bring is left out. No run was made at a negative charge, since the search stops where PBEsol shows no level of the defect's own for more electrons, so such a state isn't ruled out.", "With the Fermi level less than 1.58 eV above the valence-band top its energy is below zero, so it would form until it had pushed the Fermi level back.", "Only the nearest neighbours are listed, so longer bonds may be left out. HSE06 often makes so wide a gap too narrow, by a few tenths of an eV or, in the widest, by over 2 eV, so levels may lie further from one edge or both than is given, and one just inside the true gap may be missed. The edges' error also passes into the formation energies of charged states, and of those with a shallow or localised carrier."]}, "run_times": {"this_property": ["Our DFT code, r²SCAN single point (56 atoms, 12 k-points): 16 s on 16 vCPUs (Intel Xeon).", "Our DFT code, HSE06 single point with band energies (56 atoms, 8 k-points, bands at 1 k-point): 4.1 min on 32 vCPUs (Intel Xeon).", "Our DFT code, r²SCAN single point with band energies (56 atoms, 24 k-points, bands at 4 k-points): 23 s on 16 vCPUs (Intel Xeon).", "Our DFT code, r²SCAN DFPT Γ-point phonons, permittivity and Born charges with their ground state (56 atoms, 12 k-points, further k-points of its own for the field's response): 4.4 min on 16 vCPUs (Intel Xeon).", "pydefect, finite-size charge corrections, 10 runs: 2 to 4 s each on 4 vCPUs, summing to 26 s.", "Its runs, timed or not, include those on the perfect crystal, and any on an element, but not those behind its hull of competing phases."]}}